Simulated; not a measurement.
{"formula": "WTe4Cl", "space_group": "P-1", "property": "electric field gradients and quadrupole couplings", "method": {"name": "r²SCAN+rVV10", "program": "dft", "known_error": "In our tests on 74 crystals, 83 quadrupole couplings of various elements lay typically 10% from the measured ones, and within 25% four times in five, though small ones can be far off."}, "notes": ["The gradients are for atoms at rest. Vzz is the tensor's principal value of largest size. A coupling is the size of eQVzz/h, for the isotope's tabulated quadrupole moment Q (Stone, IAEA, INDC(NDS)-0833, 2021). A site's number counts its element's sites in the structure's order.", "Spin–orbit coupling is left out, which can move the gradients at and beside W and Te. In our tests it moved some heavy elements' by next to nothing, and Bi's in Bi₂Se₃ by over half.", "We haven't compared a gradient at W with measurement, so the known error doesn't cover it.", "The remaining notes are on the crystal's structure and ground state.", "Without spin–orbit coupling, a narrow gap in r²SCAN+rVV10 of a compound of Sb, Te, Hg or Tl can be too wide as well as too narrow."], "values": {"sites": {"W": {"Vzz_1e21_V_per_m2": -5.51, "asymmetry": 0.61}, "Te1": {"Vzz_1e21_V_per_m2": 22.3, "asymmetry": 0.08}, "Te2": {"Vzz_1e21_V_per_m2": 68.4, "asymmetry": 0.01}, "Te3": {"Vzz_1e21_V_per_m2": 43.9, "asymmetry": 0.18}, "Te4": {"Vzz_1e21_V_per_m2": 35.3, "asymmetry": 0.03}, "Cl": {"Vzz_1e21_V_per_m2": 9.93, "asymmetry": 0.61, "Vzz_axis": "towards a neighbouring Te", "isotope": "35Cl", "quadrupole_coupling_size_MHz": 19.6, "highest_NQR_line_MHz": 10.4}}}, "structure": {"cell": {"a": 6.819, "b": 7.826, "c": 7.822, "alpha": 113.65, "beta": 102.01, "gamma": 102.27}, "sites": [["W", "2i", 0.2169, -0.0003, 0.4987], ["Te", "2i", 0.0261, 0.8781, 0.7279], ["Te", "2i", 0.1287, 0.3379, 0.689], ["Te", "2i", 0.3926, 0.8591, 0.1841], ["Te", "2i", 0.4532, 0.7551, 0.5581], ["Cl", "2i", 0.2545, 0.4072, 0.0778]], "relaxed_in": "r²SCAN+rVV10", "starting_structure": "a calculated one from the Open Quantum Materials Database"}, "ground_state": {"method": "r²SCAN+rVV10", "program": "dft", "energy_above_hull_meV_per_atom": 21, "magnetic_order": "none"}, "notes_on_the_results": {"notes": ["By Löwdin's projections, Cl's p orbital along the axis of Vzz holds 1.72 electrons, and the two across it 1.91 each on average. These counts move charge from anions to cations, so they compare only between sites with like neighbours, and to about 0.03 electron. In our tests an imbalance of under 0.2 electron followed the gradient poorly."]}, "run_times": {"this_property": ["r²SCAN+rVV10 single point with electric field gradients (12 atoms, 120 k-points): 17 s on 16 vCPUs (Intel Xeon).", "r²SCAN+rVV10 single point (12 atoms, 120 k-points): 33 s on 16 vCPUs (Intel Xeon).", "Together these used 13 vCPU-minutes."]}}